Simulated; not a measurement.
{"formula": "Er2Pt", "space_group": "Pnma", "property": "electric field gradients and quadrupole couplings", "method": {"name": "r²SCAN", "program": "our DFT code", "known_error": "These runs use's own PAW data, which differ from the ground state's."}, "notes": ["The gradients are for atoms at rest. Vzz is the tensor's principal value of largest size. A site's number counts its element's sites in the structure's order.", "Spin–orbit coupling is left out, which can move the gradients at and beside Pt. In our tests it moved some heavy elements' by next to nothing, and Bi's in Bi₂Se₃ by over half.", "We haven't compared a gradient at Pt with measurement, so the known error doesn't cover it.", "In our tests on five metals of lanthanides with 4f in the core, each relaxed in both codes, our DFT code's and VASP's gradients at atoms other than the lanthanide and Pt differed by up to a quarter, and small ones and their asymmetries by more.", "The remaining notes are on the crystal's structure and ground state.", "Er is calculated as trivalent, with its 4f electrons held in the core, so their moment and levels are left out. Its PAW file is pslibrary's, regenerated with an added f projector that was set by agreement with VASP.", "The ground state's values with spin–orbit coupling are our DFT code's without it, plus the changes that VASP finds in r²SCAN, since our DFT code can't add it with our PAW files that hold 4f electrons in the core."], "structure": {"cell": {"a": 7.03, "b": 4.72, "c": 8.655}, "sites": [["Er", "4c", 0.009, 0.25, 0.1672], ["Er", "4c", 0.1437, 0.25, 0.581], ["Pt", "4c", 0.2412, 0.25, 0.9076]], "relaxed_in": "r²SCAN", "starting_structure": "a measured one from the Crystallography Open Database"}, "values": {"sites": {"Er1": {"Vzz_1e21_V_per_m2": null}, "Er2": {"Vzz_1e21_V_per_m2": null}, "Pt": {"Vzz_1e21_V_per_m2": 16.0, "asymmetry": 0.5, "Vzz_axis": "at 26° to its shortest bond (to Er)"}}}, "ground_state": {"method": "r²SCAN", "program": "our DFT code", "energy_above_hull_meV_per_atom": null, "magnetic_order_without_4f_moments": "none"}, "repeats": [{"of": "a calculation of field gradients", "report": ["Where the record gives no value, any figure that this repeat has for it isn't a value either.", "Electric field gradients at Pt, by VASP in r²SCAN, for the crystal at rest. Vzz is the tensor's principal value of largest size, in 10²¹ V/m², and η its asymmetry. Every atom is held where it was in our DFT code's calculation of the field gradients.", "Pt: Vzz = +18.1 at 27° to its shortest bond (to Er) and η = 0.60.", "Vzz at other sites: Er1 +3.69, Er2 −5.60. Vzz at Er is unsure, since the 4f electrons are frozen as a round shell, which leaves out their own gradient.", "Spin–orbit coupling is left out, which can move the gradients at and beside Pt.", "The number of sites follows from the structure, which the repeat holds, so it isn't checked.", "In our repeats of about 150 crystals, VASP's gradients of over 10²¹ V/m² at Os to Hg differed in size from those of our DFT code by a median 19%, and were the larger four times in five."]}], "notes_on_the_results": {"notes": ["In 10²¹ V/m², Vzz comes out as +5.0 (asymmetry 0.35) at Er1 and −7.14 (asymmetry 0.42) at Er2. That isn't given as a value, since the 4f electrons are frozen as a round shell, which leaves out their own gradient.", "By Löwdin's projections in our DFT code, Pt's d orbitals hold 8.93 electrons, and dxy + dx²−y² − (dxz + dyz)/2 − dz² is −0.01, with z along the axis of Vzz. These counts move charge from anions to cations, so they compare only between sites with like neighbours, and to about 0.03 electron. A positive imbalance makes Vzz more positive, but uneven p orbitals, which aren't counted, often outweigh it.", "The gradient at Pt is what is left of large parts that cancel.", "The remaining notes are on the crystal's structure and ground state.", "We don't give the energy above the hull, which is in doubt."]}, "run_times": {"this_property": ["Our DFT code, r²SCAN single point with electric field gradients (12 atoms, 660 k-points): 63 s on 4 vCPUs (Intel Xeon).", "Our DFT code, r²SCAN single point with electric field gradients on a coarser k-mesh as a check (12 atoms, 320 k-points): 95 s on 4 vCPUs (Intel Xeon).", "Our DFT code, r²SCAN single point (12 atoms, 320 k-points): 21 s on 16 vCPUs (AMD EPYC).", "Together these used 16 vCPU-minutes."]}}